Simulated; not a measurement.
{"formula": "MgSbSe2Br", "space_group": "C2/m", "property": "spin–orbit splittings at the band edges", "method": {"name": "r²SCAN with spin–orbit coupling", "program": "dft", "known_error": "In our tests on 11 semiconductors with no atom heavier than tellurium, r²SCAN's split-off energies were typically 5% under the measured ones (in Carrier and Wei, arXiv:cond-mat/0403409), while its gaps are usually too narrow, and its spin splittings have had only one test against measurement (Sakano et al., arXiv:1205.3005)."}, "notes": ["The bands, and so the gap, were made self-consistent with spin–orbit coupling, with no atom moved.", "The crystal has an inversion, which with time reversal keeps every level twofold, so no band's spins are split.", "Coordinates of k are in the reciprocal axes of the conventional cell.", "The remaining notes are on the crystal's structure and ground state.", "The gap in r²SCAN+rVV10 is typically 20 to 30% too narrow, by our tests."], "structure": {"cell": {"a": 13.069, "b": 3.947, "c": 10.029, "beta": 89.52}, "sites": [["Mg", "2a", 0, 0, 0], ["Mg", "2c", 0, 0, 0.5], ["Sb", "4i", 0.2893, 0, 0.1909], ["Se", "4i", 0.0748, 0, 0.7537], ["Se", "4i", 0.3615, 0, 0.947], ["Br", "4i", 0.372, 0, 0.57]], "relaxed_in": "r²SCAN+rVV10", "starting_structure": "a calculated one, made by putting other elements into a structure from the Materials Project or the Crystallography Open Database and relaxing it with the learned potential PET-OMat"}, "values": {"r²SCAN_gap_without_the_coupling_eV": 1.9, "r²SCAN_gap_with_the_coupling_eV": 1.82, "valence_top_at": "zone-boundary point k = (0, 0, 0.5)", "conduction_bottom_at": "zone-boundary point k = (1, 0, 0)", "valence_spin_splitting_meV": 0, "valence_spin_splitting_coefficient_α_eV_Å": 0, "conduction_spin_splitting_meV": 0, "conduction_spin_splitting_coefficient_α_eV_Å": 0}, "ground_state": {"method": "r²SCAN+rVV10", "program": "dft", "energy_above_hull_meV_per_atom": 0, "magnetic_order": "none"}, "notes_on_the_results": {"notes": ["Without the coupling, neither edge is a threefold level that lies clear of the other bands, so no split-off energy is given."]}, "run_times": {"this_property": ["r²SCAN single point, 2 runs (10 atoms): 8 s (40 k-points) and 14 s (160 k-points) on 4 vCPUs (AMD EPYC).", "r²SCAN single point with band energies, 5 runs (10 atoms, 40 k-points): from 6 s (bands at 11 k-points) to 15 s (bands at 60 k-points) on 4 vCPUs (AMD EPYC), summing to 48 s.", "r²SCAN+SOC single point with band energies (10 atoms, 40 k-points, with a search for the band edges over many further k-points): 12 s on 16 vCPUs (AMD EPYC).", "Together these used 7.9 vCPU-minutes."]}}